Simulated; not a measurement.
{"subject": "A step of wet etching: the Si–Si bond of SiH₃–SiH₃, attacked in water by F⁻, with 1 further water molecule", "context": "The cluster is a free molecule that stands for one site of silicon, with no lattice to hold it. The etchant is met in ammonium fluoride and buffered HF. Clusters and etchants are crossed systematically, so this needn't be a workable etch, and one step's rate isn't a film's etch rate.", "cluster_smiles": "[SiH3:1][SiH3:2]", "etchant_smiles": "[F-:3]", "numbered_atoms": "1 is the centre, 2 leaves it, and 3 or an atom like it attacks. Protons on N, O, S and halogens are free to move, so the names are of the starting forms.", "total_charge": -1, "method": {"search": "A learned potential (OrbMol-v2), with a correction for the solvent that we fitted to DFT, searched at random for the complexes, intermediates and saddles, with protons passing directly or by way of the other molecules. It kept only paths on which the named etchant breaks the named bond, though a water may bind the centre too, and which leave the cluster's other bonds whole. So an attack by another of the molecules, on another bond or on a capping group may be faster. Most of that search ran on a quicker network that we taught to copy the potential, which then refined the lowest. All structures are closed shells, so no path by way of radicals, or of the solid's own electrons and holes, was searched.", "structures_and_vibrations": "B3LYP-D4 in PySCF, in a C-PCM continuum of water with SMD's radii (but at least 2 Å for metals), then converged the lowest candidates, followed each saddle downhill to both its ends by relaxations in short steps, and gave the vibrations, by differences of its forces. Its basis is def2-SVP on H to F, and def2-TZVP on heavier atoms without the main groups' f functions, with diffuse functions on N, chalcogens and halogens. Every structure, vibration and energy here is from DFT or beyond. ", "energies": "Final energies are single points by PySCF, in the def2-TZVPD basis with density fitting, in SMD's continuum of water at 25 °C, with SMD18's radii for Br and I and at least 2 Å for each metal. Elements past Kr have def2's scalar-relativistic core potentials, and there is no other relativity, no spin–orbit coupling and no counterpoise correction. The second continuum is C-PCM, with 1.2 times the van der Waals radii (1.32 Å for H, and at least 2.4 Å for metals) and no surface tensions. The values in a vacuum are on the same structures. There most ions with two or more negative charges don't bind their last electrons, which only the basis holds in. CCSD(T) is a composite estimate of its basis limit in a vacuum, with ωB97M-V's solvation energy added: Hartree–Fock in quadruple zeta, MP2's correlation extrapolated from triple and quadruple zeta (both by PySCF), and Psi4's DLPNO-CCSD(T) less its local MP2 in triple zeta, with its normal cut-offs, but for a tight one on pairs and looser ones on triples. The bases are jun-cc-pV(n+d)Z for H, B to F and Al to Cl, cc-pwCVnZ for the d block, and aug-cc-pwCVnZ less its highest diffuse shell for the heavier p block, with core potentials from Cu on. The d block's outer cores and the heavier p block's d shells are correlated, and other cores are frozen. On 14 small reactions of ours, the local approximation was 0.014 eV (0.6% of their mean size) from canonical CCSD(T) on average, and at most 0.04 eV (3%), and bound every complex a little too weakly.", "charges_and_bond_orders": "Charges, Wiberg's bond orders (both in intrinsic atomic orbitals) and frontier levels are ωB97M-V's in SMD. Atoms are numbered by their lines in that point's own structure, and angles are in degrees.", "free_energies": "A free energy adds to each method's energy the zero-point and thermal terms of a rigid rotor and harmonic oscillator, with Grimme's free-rotor entropy for soft modes, at 1 mol/L. Each state is the lowest arrangement that was found for it, with no symmetry number or entropy of conformers, so values are for one bond. Changes of conformer and of hydrogen bonds, the moves of protons away from an intermediate's centre or within the reactants' and products' complexes, and a metal's uptake of water are all taken to be fast.", "barriers_and_rates": "The barrier is the largest rise in free energy along the path, from the separate reactants, their complex, or any intermediate that is reached before that rise's top. B3LYP-D4, with estimated thermal terms, judges which minima off the path are so reached. But where such a minimum seemed deep enough to raise the barrier, and its way in lay within about 30 kJ/mol of that top, ωB97M-V at 25 °C settles it for all methods. Every method's barrier is along the path that is lowest by ωB97M-V, which needn't be its own lowest. Rates are Eyring's, with no tunnelling or recrossing. The continuum is that of pure water at 25 °C at every temperature, which is a rough stand-in for a hot or concentrated bath, and its own entropy is counted in the energy. Bringing molecules together costs a gas's entropy here, so a barrier from the separate reactants probably grows too fast with temperature, by roughly 15 kJ/mol in 100 K, and these rates give no reliable activation energy."}, "known_errors": "These calculations missed their check against measurements, in every method. On 31 measured rates of molecules in water, ωB97M-V's barriers are 13 kJ/mol (17%) off on average, which is over a hundredfold in rate. It orders 49 of 53 clearly different pairs of molecules' rates rightly, but its differences are about as far off as the measured ones are large. Against 19 etch rates of Si, Ge and their compounds, each taken as one site's barrier, it's 27 kJ/mol (30%) off, and orders only 16 of 21 clear pairs rightly, so it doesn't predict selectivities. Its 22 activation energies are 30 kJ/mol (51%) too low on average. No molecule tested an oxidation, fluoride's attack on Si, or any bond of Si or Ge but Si–O, and nothing tested HfO₂, ZrO₂, a low-k film or any III–V compound but AlN. For Si–Si and Si–H bonds, ωB97M-V's barriers are 4 kJ/mol (5%) off on average against five etch rates of silicon, in baths with no oxidant. The continuum alone hydrates a small ion too weakly, so with few waters the separate reactants lie too high, by tens of kJ/mol where there are none, and the levels above them are too low. The barrier can still be much higher, with so little water to carry a proton or hydrate the group that leaves. In our own tests, three new searches in place of the one, with an earlier and less thorough way of following them up, moved 102 barriers by 4 kJ/mol (6%) on average, 13 of them by over 10, and by at most 26. Converging and vibrating the structures again in a triple-zeta basis on every atom moved 21 smaller cases' barriers by 1.2 kJ/mol (1.4%) on average, and by at most 4. The forces leave out the grid's response. Adding it, on a finer grid, moved 34 structures' free energies by 0.3 kJ/mol on average (0.4% of a typical barrier), and by at most 3.", "separate_reactants": {"about": "The zero of every level is the cluster alone at 1 mol/L, and the etchant together with its waters at 1 mol/L, each in the continuum.", "cluster": {"centre": "Si1", "centre's_charge": 0.39, "centre's_neighbours": [{"atoms": "Si1–Si2", "group": "SiH₃, which leaves", "length_ang": 2.348, "bond_order": 1.01, "charge": 0.39}, {"atoms": "Si1–H3", "group": "H", "length_ang": 1.487, "bond_order": 0.96, "charge": -0.13, "angle_from_the_leaving_atom": 110}, {"atoms": "Si1–H4", "group": "H", "length_ang": 1.487, "bond_order": 0.96, "charge": -0.13, "angle_from_the_leaving_atom": 110}, {"atoms": "Si1–H5", "group": "H", "length_ang": 1.487, "bond_order": 0.96, "charge": -0.13, "angle_from_the_leaving_atom": 110}], "highest_filled_eV": -10.248, "lowest_empty_eV": 1.155}, "etchant_with_its_waters": {"molecules": "F⁻ + H₂O", "highest_filled_eV": -10.599}}, "mechanism": "associative: the centre takes a new group, and the bond breaks afterwards", "lowest_path_found": [{"point": "the reactants' complex", "molecules": "Si₂H₆ + F⁻ + H₂O", "free_energy_at_25_C_kJ_per_mol": {"ωB97M-V": 20.8, "PBE0-D3(BJ)": 25.7, "r²SCAN-D4": 19.5, "LC-ωPBE-D3(BJ)": 26.5, "CCSD(T)": 25.2, "ωB97M-V in C-PCM": 22.6}, "energy_without_thermal_terms_by_ωB97M-V_kJ_per_mol": -19.0, "centre": "Si1", "centre's_charge": 0.41, "centre's_neighbours": [{"atoms": "Si1–Si2", "group": "SiH₃, which leaves", "length_ang": 2.335, "bond_order": 1.01, "charge": 0.41}, {"atoms": "Si1–H5", "group": "H", "length_ang": 1.484, "bond_order": 0.96, "charge": -0.14, "angle_from_the_leaving_atom": 113}, {"atoms": "Si1–H6", "group": "H", "length_ang": 1.5, "bond_order": 0.92, "charge": -0.18, "angle_from_the_leaving_atom": 109}, {"atoms": "Si1–H7", "group": "H", "length_ang": 1.484, "bond_order": 0.96, "charge": -0.14, "angle_from_the_leaving_atom": 113}]}, {"point": "saddle 1", "what": "Between the two ends of its descents, Si1–F3 forms.", "unstable_mode_per_cm": "65i", "that_mode_mostly_changes": ["Si1–F3"], "free_energy_at_25_C_kJ_per_mol": {"ωB97M-V": 18.8, "PBE0-D3(BJ)": 24.1, "r²SCAN-D4": 18.2, "LC-ωPBE-D3(BJ)": 26.8, "CCSD(T)": 24.4, "ωB97M-V in C-PCM": 19.1}, "energy_without_thermal_terms_by_ωB97M-V_kJ_per_mol": -23.7, "note": "By ωB97M-V, with the thermal terms, it lies under a neighbouring minimum, and so is no barrier from that side.", "centre": "Si1", "centre's_charge": 0.49, "centre's_neighbours": [{"atoms": "Si1–Si2", "group": "SiH₃, which leaves", "length_ang": 2.342, "bond_order": 0.99, "charge": 0.37}, {"atoms": "Si1–F3", "group": "F", "length_ang": 2.153, "bond_order": 0.17, "charge": -0.73, "hydrogen_bonds_accepted": 1, "angle_from_the_leaving_atom": 78}, {"atoms": "Si1–H5", "group": "H", "length_ang": 1.487, "bond_order": 0.94, "charge": -0.16, "angle_from_the_leaving_atom": 118}, {"atoms": "Si1–H6", "group": "H", "length_ang": 1.487, "bond_order": 0.94, "charge": -0.16, "angle_from_the_leaving_atom": 118}, {"atoms": "Si1–H7", "group": "H", "length_ang": 1.531, "bond_order": 0.85, "charge": -0.25, "angle_from_the_leaving_atom": 101}]}, {"point": "intermediate 1", "what": "an adduct", "molecules": "Si₂H₆F⁻ + H₂O", "free_energy_at_25_C_kJ_per_mol": {"ωB97M-V": 14.2, "PBE0-D3(BJ)": 19.3, "r²SCAN-D4": 13.6, "LC-ωPBE-D3(BJ)": 22.8, "CCSD(T)": 19.4, "ωB97M-V in C-PCM": 14.2}, "energy_without_thermal_terms_by_ωB97M-V_kJ_per_mol": -26.8, "centre": "Si1", "centre's_charge": 0.52, "centre's_neighbours": [{"atoms": "Si1–Si2", "group": "SiH₃, which leaves", "length_ang": 2.349, "bond_order": 0.98, "charge": 0.35}, {"atoms": "Si1–F3", "group": "F", "length_ang": 2.023, "bond_order": 0.21, "charge": -0.71, "hydrogen_bonds_accepted": 1, "angle_from_the_leaving_atom": 82}, {"atoms": "Si1–H5", "group": "H", "length_ang": 1.544, "bond_order": 0.83, "charge": -0.27, "angle_from_the_leaving_atom": 98}, {"atoms": "Si1–H6", "group": "H", "length_ang": 1.491, "bond_order": 0.93, "charge": -0.17, "angle_from_the_leaving_atom": 119}, {"atoms": "Si1–H7", "group": "H", "length_ang": 1.491, "bond_order": 0.93, "charge": -0.17, "angle_from_the_leaving_atom": 119}]}, {"point": "held point 1", "what": "No lower saddle was found for this part, in which Si1–Si2 breaks. In its place this is the structure relaxed with Si1–Si2 held apart, from which DFT falls to the bonded side when it's let go.", "force_left_on_that_bond_eV_per_ang": 0.15, "free_energy_at_25_C_kJ_per_mol": {"ωB97M-V": 37.6, "PBE0-D3(BJ)": 49.1, "r²SCAN-D4": 43.9, "LC-ωPBE-D3(BJ)": 63.9, "CCSD(T)": 41.1, "ωB97M-V in C-PCM": 36.4}, "energy_without_thermal_terms_by_ωB97M-V_kJ_per_mol": 10.0, "note": "By ωB97M-V, with the thermal terms, it lies under a neighbouring minimum, and so is no barrier from that side.", "centre": "Si1", "centre's_charge": 1.07, "centre's_neighbours": [{"atoms": "Si1–Si2", "group": "SiH₃, which leaves", "length_ang": 3.815, "bond_order": 0.09, "charge": -0.3}, {"atoms": "Si1–F3", "group": "F", "length_ang": 1.642, "bond_order": 0.59, "charge": -0.61, "hydrogen_bonds_accepted": 0, "angle_from_the_leaving_atom": 168}, {"atoms": "Si1–H5", "group": "H", "length_ang": 1.475, "bond_order": 0.92, "charge": -0.17, "angle_from_the_leaving_atom": 78}, {"atoms": "Si1–H6", "group": "H", "length_ang": 1.476, "bond_order": 0.92, "charge": -0.17, "angle_from_the_leaving_atom": 82}, {"atoms": "Si1–H7", "group": "H", "length_ang": 1.476, "bond_order": 0.92, "charge": -0.17, "angle_from_the_leaving_atom": 63}], "other_imaginary_modes_counted_as_real_per_cm": ["34i"]}, {"point": "intermediate 2", "what": "an intermediate with the bond broken and a new group on the centre", "molecules": "SiH₃F + SiH₃⁻ + H₂O", "free_energy_at_25_C_kJ_per_mol": {"ωB97M-V": 37.8, "PBE0-D3(BJ)": 48.0, "r²SCAN-D4": 45.2, "LC-ωPBE-D3(BJ)": 64.6, "CCSD(T)": 42.6, "ωB97M-V in C-PCM": 37.4}, "energy_without_thermal_terms_by_ωB97M-V_kJ_per_mol": 9.0, "centre": "Si1", "centre's_charge": 1.05, "centre's_neighbours": [{"atoms": "Si1–Si2", "group": "SiH₃, which leaves", "length_ang": 3.638, "bond_order": 0.06, "charge": -0.24}, {"atoms": "Si1–F3", "group": "F", "length_ang": 1.655, "bond_order": 0.56, "charge": -0.62, "hydrogen_bonds_accepted": 0, "angle_from_the_leaving_atom": 168}, {"atoms": "Si1–H5", "group": "H", "length_ang": 1.476, "bond_order": 0.92, "charge": -0.18, "angle_from_the_leaving_atom": 87}, {"atoms": "Si1–H6", "group": "H", "length_ang": 1.474, "bond_order": 0.92, "charge": -0.17, "angle_from_the_leaving_atom": 77}, {"atoms": "Si1–H7", "group": "H", "length_ang": 1.474, "bond_order": 0.92, "charge": -0.17, "angle_from_the_leaving_atom": 66}]}, {"point": "held point 2", "what": "No lower saddle was found for this part, in which Si1–O4 forms. In its place this is the structure relaxed with Si1–O4 held apart, from which DFT falls to the bonded side when it's let go.", "force_left_on_that_bond_eV_per_ang": 0.06, "free_energy_at_25_C_kJ_per_mol": {"ωB97M-V": 45.3, "PBE0-D3(BJ)": 58.1, "r²SCAN-D4": 52.3, "LC-ωPBE-D3(BJ)": 72.3, "CCSD(T)": 48.9, "ωB97M-V in C-PCM": 43.2}, "energy_without_thermal_terms_by_ωB97M-V_kJ_per_mol": 14.1, "centre": "Si1", "centre's_charge": 1.09, "centre's_neighbours": [{"atoms": "Si1–Si2", "group": "SiH₃, which leaves", "length_ang": 4.06, "bond_order": 0, "charge": -0.32}, {"atoms": "Si1–F3", "group": "F", "length_ang": 1.639, "bond_order": 0.6, "charge": -0.6, "hydrogen_bonds_accepted": 0, "angle_from_the_leaving_atom": 133}, {"atoms": "Si1–O4", "group": "OH₂", "length_ang": 3.368, "bond_order": 0.03, "charge": -0.84, "hydrogen_bonds_accepted": 0, "angle_from_the_leaving_atom": 53}, {"atoms": "Si1–H5", "group": "H", "length_ang": 1.475, "bond_order": 0.92, "charge": -0.17, "angle_from_the_leaving_atom": 67}, {"atoms": "Si1–H6", "group": "H", "length_ang": 1.475, "bond_order": 0.92, "charge": -0.17, "angle_from_the_leaving_atom": 48}, {"atoms": "Si1–H7", "group": "H", "length_ang": 1.477, "bond_order": 0.92, "charge": -0.17, "angle_from_the_leaving_atom": 120}]}, {"point": "intermediate 3", "what": "an intermediate with the bond broken and a new group on the centre", "molecules": "SiH₅OF + SiH₃⁻", "free_energy_at_25_C_kJ_per_mol": {"ωB97M-V": 35.7, "PBE0-D3(BJ)": 47.5, "r²SCAN-D4": 40.5, "LC-ωPBE-D3(BJ)": 61.7, "CCSD(T)": 42.9, "ωB97M-V in C-PCM": 30.0}, "energy_without_thermal_terms_by_ωB97M-V_kJ_per_mol": -0.5, "centre": "Si1", "centre's_charge": 1.06, "centre's_neighbours": [{"atoms": "Si1–Si2", "group": "SiH₃, which leaves", "length_ang": 4.506, "bond_order": 0, "charge": -0.27}, {"atoms": "Si1–F3", "group": "F", "length_ang": 1.697, "bond_order": 0.49, "charge": -0.66, "hydrogen_bonds_accepted": 0, "angle_from_the_leaving_atom": 138}, {"atoms": "Si1–O4", "group": "OH₂", "length_ang": 2.17, "bond_order": 0.27, "charge": -0.74, "hydrogen_bonds_accepted": 0, "angle_from_the_leaving_atom": 43}, {"atoms": "Si1–H5", "group": "H", "length_ang": 1.477, "bond_order": 0.91, "charge": -0.19, "angle_from_the_leaving_atom": 124}, {"atoms": "Si1–H6", "group": "H", "length_ang": 1.477, "bond_order": 0.91, "charge": -0.2, "angle_from_the_leaving_atom": 67}, {"atoms": "Si1–H7", "group": "H", "length_ang": 1.476, "bond_order": 0.91, "charge": -0.2, "angle_from_the_leaving_atom": 62}], "imaginary_modes_counted_as_real_per_cm": ["8i"]}, {"point": "saddle 2", "what": "Between the two ends of its descents, H11 moves from O4 to Si2.", "unstable_mode_per_cm": "898i", "that_mode_mostly_changes": ["O4–H11", "Si2–H11"], "free_energy_at_25_C_kJ_per_mol": {"ωB97M-V": 40.5, "PBE0-D3(BJ)": 48.2, "r²SCAN-D4": 36.7, "LC-ωPBE-D3(BJ)": 61.0, "CCSD(T)": 49.7, "ωB97M-V in C-PCM": 34.4}, "energy_without_thermal_terms_by_ωB97M-V_kJ_per_mol": 7.6, "centre": "Si1", "centre's_charge": 1.06, "centre's_neighbours": [{"atoms": "Si1–Si2", "group": "SiH₃, which leaves", "length_ang": 4.298, "bond_order": 0, "charge": -0.08}, {"atoms": "Si1–F3", "group": "F", "length_ang": 1.735, "bond_order": 0.45, "charge": -0.69, "hydrogen_bonds_accepted": 0, "angle_from_the_leaving_atom": 139}, {"atoms": "Si1–O4", "group": "OH₂", "length_ang": 1.981, "bond_order": 0.38, "charge": -0.78, "hydrogen_bonds_accepted": 0, "angle_from_the_leaving_atom": 41}, {"atoms": "Si1–H5", "group": "H", "length_ang": 1.483, "bond_order": 0.9, "charge": -0.21, "angle_from_the_leaving_atom": 127}, {"atoms": "Si1–H6", "group": "H", "length_ang": 1.484, "bond_order": 0.9, "charge": -0.22, "angle_from_the_leaving_atom": 70}, {"atoms": "Si1–H7", "group": "H", "length_ang": 1.481, "bond_order": 0.9, "charge": -0.21, "angle_from_the_leaving_atom": 66}], "other_changing_bonds": [{"atoms": "Si2–H11", "length_ang": 1.919, "bond_order": 0.47}, {"atoms": "O4–H11", "length_ang": 1.173, "bond_order": 0.46}]}, {"point": "the products' complex", "molecules": "SiH₄OF⁻ + SiH₄", "free_energy_at_25_C_kJ_per_mol": {"ωB97M-V": -72.2, "PBE0-D3(BJ)": -45.5, "r²SCAN-D4": -60.5, "LC-ωPBE-D3(BJ)": -53.5, "CCSD(T)": -64.9, "ωB97M-V in C-PCM": -73.4}, "energy_without_thermal_terms_by_ωB97M-V_kJ_per_mol": -108.4, "centre": "Si1", "centre's_charge": 1.08, "centre's_neighbours": [{"atoms": "Si1–Si2", "group": "SiH₄, which leaves", "length_ang": 4.029, "bond_order": 0, "charge": 0.57}, {"atoms": "Si1–F3", "group": "F", "length_ang": 1.812, "bond_order": 0.39, "charge": -0.72, "hydrogen_bonds_accepted": 0}, {"atoms": "Si1–O4", "group": "OH", "length_ang": 1.8, "bond_order": 0.53, "charge": -1.0, "hydrogen_bonds_accepted": 0}, {"atoms": "Si1–H5", "group": "H", "length_ang": 1.497, "bond_order": 0.87, "charge": -0.25}, {"atoms": "Si1–H6", "group": "H", "length_ang": 1.493, "bond_order": 0.87, "charge": -0.23}, {"atoms": "Si1–H7", "group": "H", "length_ang": 1.498, "bond_order": 0.88, "charge": -0.24}]}], "barrier": {"at_25_C_kJ_per_mol": {"ωB97M-V": 45.3, "PBE0-D3(BJ)": 58.1, "r²SCAN-D4": 52.3, "LC-ωPBE-D3(BJ)": 72.3, "CCSD(T)": 49.7, "ωB97M-V in C-PCM": 43.2}, "range_over_the_methods_kJ_per_mol": 29.1, "that_range_as_percent_of_ωB97M-V's_barrier": 64, "by_ωB97M-V_it_runs": "from the separate reactants to held point 2", "its_parts_by_ωB97M-V_kJ_per_mol": {"energy_in_a_vacuum": -87.4, "the_continuum": 101.5, "zero_point_energy": 0.0, "thermal_enthalpy": 3.8, "minus_T_times_entropy": 27.4}, "the_same_rise_by_the_structures'_B3LYP-D4_kJ_per_mol": 73.7}, "rates": [{"celsius": 25, "barrier_by_ωB97M-V_kJ_per_mol": 45.3, "log10_of_the_rate_per_second_with_1_mol_per_L_of_etchant": {"ωB97M-V": 4.9, "PBE0-D3(BJ)": 2.6, "r²SCAN-D4": 3.6, "LC-ωPBE-D3(BJ)": 0.1, "CCSD(T)": 4.1, "ωB97M-V in C-PCM": 5.2}, "log10_of_the_dilute_rate_constant_from_the_separate_reactants_by_ωB97M-V_L_per_mol_s": 4.9}, {"celsius": 80, "barrier_by_ωB97M-V_kJ_per_mol": 51.1, "log10_of_the_rate_per_second_with_1_mol_per_L_of_etchant": {"ωB97M-V": 5.3, "PBE0-D3(BJ)": 3.4, "r²SCAN-D4": 4.3, "LC-ωPBE-D3(BJ)": 1.3, "CCSD(T)": 4.4, "ωB97M-V in C-PCM": 5.6}}], "net_reaction": {"about": "That bond's reaction with the neutral reagent, between separate molecules in the continuum with no explicit water, each at 1 mol/L but for water, which is pure. Against eight measured equilibria, ωB97M-V's net reactions are 28 kJ/mol (109%) too favourable for the four in which HF replaces a borate's OH, and 6 (47%) off on average for the rest. Against the NBS tables (Wagman et al., J. Phys. Chem. Ref. Data 11, Suppl. 2, 1982), ωB97M-V in SMD hydrates a lone HF 14 kJ/mol (43%) too weakly, and a water 4 kJ/mol (16%) too strongly, which by itself makes the side with HF too high.", "smiles": "F + [SiH3][SiH3] >> F[SiH3] + [SiH4]", "free_energy_at_25_C_kJ_per_mol": {"ωB97M-V": -116.2, "PBE0-D3(BJ)": -93.1, "r²SCAN-D4": -108.8, "LC-ωPBE-D3(BJ)": -101.3, "CCSD(T)": -111.1, "ωB97M-V in C-PCM": -117.5}, "energy_without_thermal_terms_by_ωB97M-V_kJ_per_mol": -111.5}, "other_saddles_or_held_points": {"about": "These are the structures' own B3LYP-D4 energies, with no thermal terms, above the reactants' complex. None is on the paths above.", "list": [{"between": ["the products' complex", "intermediate 2"], "is_a_saddle": true, "energy_kJ_per_mol": 78.1, "changing_bonds_ang": ["Si–O 1.99", "Si–H 1.92", "O–H 1.18"]}]}, "starts_in_the_search": 11484, "doubts": ["Some of these results are doubtful; see the notes after them."], "series": ["Si–SiH₃, with H or SiH₃ on the centre, in which what changes is the number of SiH₃ groups on the centre", "Si–SiH₃, with H or OH on the centre, in which what changes is the number of OH groups on the centre", "Si–SiH₃, with H or F on the centre, in which what changes is the number of F groups on the centre", "MH₃–M′H₃, in which what changes is the elements M and M′", "Si–SiH₃, with H or NH₂ on the centre, in which what changes is the number of NH₂ groups on the centre", "SiH₃–SiH₃ with each etchant"], "structures_ang": {"the separate cluster": ["Si 0.959 0.636 -0.232", "Si -0.959 -0.636 0.233", "H 0.786 1.385 -1.506", "H 1.211 1.614 0.860", "H 2.148 -0.247 -0.360", "H -1.225 -1.594 -0.873", "H -0.777 -1.407 1.492", "H -2.143 0.249 0.387"], "the reactants' complex": ["Si 0.323 0.274 -1.574", "Si 1.407 0.021 0.479", "F -0.906 -1.431 0.136", "O -2.489 -0.019 1.475", "H 0.266 -0.983 -2.361", "H 1.098 1.233 -2.429", "H -1.029 0.873 -1.451", "H 1.877 -1.367 0.716", "H 0.582 0.481 1.626", "H 2.641 0.871 0.515", "H -1.935 0.629 1.933", "H -1.834 -0.583 0.935"], "saddle 1": ["Si 1.236 -0.126 0.823", "Si 0.603 0.167 -1.413", "F -0.612 -1.228 0.749", "O -2.769 0.178 0.832", "H 0.502 0.643 1.862", "H 1.763 -1.454 1.236", "H 2.553 0.656 0.861", "H -0.725 0.834 -1.523", "H 0.499 -1.135 -2.130", "H 1.557 1.003 -2.204", "H -2.680 0.822 0.116", "H -1.925 -0.359 0.792"], "intermediate 1": ["Si -1.362 -0.417 -0.377", "Si -0.253 0.996 1.137", "F 0.221 0.068 -1.539", "O 2.553 -0.962 -0.965", "H -2.574 -0.780 0.509", "H -0.874 -1.814 -0.555", "H -2.155 0.186 -1.487", "H -0.947 1.145 2.452", "H -0.094 2.376 0.592", "H 1.122 0.506 1.446", "H 1.663 -0.571 -1.177", "H 2.700 -0.732 -0.036"], "held point 1": ["Si -0.109 1.838 0.798", "Si -0.948 -1.586 -0.660", "F -0.077 3.355 1.426", "O 2.351 -0.970 -0.097", "H 0.303 0.938 1.892", "H 0.844 1.847 -0.328", "H -1.501 1.608 0.364", "H -0.943 -3.066 -1.045", "H -1.748 -1.091 -1.863", "H -2.119 -1.660 0.318", "H 1.365 -1.056 -0.234", "H 2.582 -0.157 -0.571"], "intermediate 2": ["Si 1.030 1.988 -0.955", "Si 0.185 -1.105 0.765", "F 1.229 3.546 -1.477", "O -2.782 -2.665 0.266", "H 0.998 1.203 -2.204", "H 2.217 1.748 -0.114", "H -0.251 2.028 -0.225", "H 0.717 -0.209 -0.369", "H 0.390 -0.077 1.876", "H 1.505 -1.848 0.983", "H -1.909 -2.204 0.430", "H -3.330 -2.406 1.024"], "held point 2": ["Si -0.031 1.410 1.427", "Si -0.014 -1.990 -0.791", "F -0.361 1.707 3.005", "O 0.584 1.127 -1.872", "H -1.327 1.132 0.779", "H 0.878 0.249 1.404", "H 0.607 2.635 0.904", "H -0.337 -3.280 -1.550", "H 1.063 -2.589 0.115", "H -1.160 -2.089 0.218", "H 0.390 0.176 -1.615", "H -0.292 1.513 -2.026"], "intermediate 3": ["Si -1.165 1.219 -1.228", "Si 0.965 -1.722 1.440", "F -2.740 1.512 -1.786", "O 0.874 0.819 -0.601", "H -0.489 2.291 -1.985", "H -1.423 1.448 0.209", "H -1.050 -0.174 -1.701", "H -0.366 -2.132 2.067", "H 1.369 -3.108 0.941", "H 1.789 -1.740 2.726", "H 1.297 1.562 -0.138", "H 0.940 0.025 0.055"], "saddle 2": ["Si -0.405 1.556 1.138", "Si 0.212 -2.049 -1.119", "F -1.533 2.225 2.273", "O 0.940 0.774 -0.089", "H 0.485 2.742 1.188", "H -1.410 1.467 0.050", "H -0.133 0.364 1.974", "H -0.982 -2.712 -0.459", "H -0.180 -2.210 -2.576", "H 1.225 -3.172 -1.002", "H 0.676 -0.295 -0.493", "H 1.106 1.309 -0.884"], "the products' complex": ["Si 1.599 0.234 -0.308", "Si -2.315 -0.619 0.122", "F 1.554 -0.593 -1.919", "O 1.589 0.964 1.337", "H 0.891 1.393 -0.938", "H 0.839 -0.928 0.241", "H 3.094 0.209 -0.397", "H -1.812 -0.415 -1.257", "H -1.793 0.445 1.012", "H -1.886 -1.948 0.621", "H 2.039 1.821 1.372", "H -3.799 -0.561 0.112"]}, "notes_on_the_results": {"doubts": ["The highest point of the climb is held point 2, and no saddle, so the barrier is only a rough one."]}, "run_times": ["search by a learned potential (OrbMol-v2) plus a model of solvation (12 atoms): 1,046 s on 16 vCPUs (AMD EPYC).", "convergence of saddles, with the descents to their ends, by B3LYP-D4 in C-PCM water, in PySCF, 6 runs (12 atoms): 191 to 472 s each on 4 vCPUs (AMD EPYC, Intel Xeon).", "relaxation of the lowest candidates by B3LYP-D4 in C-PCM water, in PySCF, 10 runs (2 to 12 atoms): 12 to 219 s each on 4 vCPUs (AMD EPYC, Intel Xeon).", "vibrations by B3LYP-D4 in C-PCM water, in PySCF, 14 runs (2 to 12 atoms): 7 to 214 s each on 4 vCPUs (AMD EPYC, Intel Xeon).", "def2-TZVPD single points in PySCF, in four functionals in SMD water, and in ωB97M-V also in C-PCM and a vacuum, 16 runs (2 to 12 atoms): 11 to 170 s each on 4 vCPUs (AMD EPYC, Intel Xeon).", "search by a learned potential (OrbMol-v2) plus a model of solvation, 5 runs (2 to 8 atoms): 11 to 21 s each on 4 vCPUs (AMD EPYC)."]}